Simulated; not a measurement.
{"formula": "Mg3CdS4", "space_group": "P-43m", "property": "Seebeck coefficient against doping and temperature", "of": {"carriers": "holes"}, "method": {"name": "Boltzmann equation at a constant relaxation time, on HSE06's bands with spin–orbit coupling, as our own script fitted them to its levels and r²SCAN's", "program": "The DFT code and BoltzTraP2 26.3.1", "known_error": "In our only tests with gaps over 1 eV in r²SCAN, on three oxides and TiCoSb, whose gaps reach 2.2 eV, it fell short of all 14 measured coefficients, typically by a third."}, "notes": ["BoltzTraP2 interpolated the bands from 101 k-points that symmetry leaves distinct, and misses further points near the edges by about 1 meV.", "Each mass is that of one parabolic band with as many holes and the same conductivity or Seebeck coefficient.", "While one sign of carrier conducts, the coefficient depends on how the relaxation time changes with energy, and not on its length. The second set of values has scattering in proportion to the density of states, which in doped crystals missed measurements by more, nearly always falling short, and sometimes had the wrong sign.", "Doping only moves the Fermi level in the static crystal's bands, which is crude at 10²¹ per cm³. Phonon drag and polarons are left out, and whether the crystal can be so doped or so heated isn't calculated.", "The remaining notes are on the crystal's structure and ground state.", "The gap in r²SCAN is typically 20 to 30% too narrow, by our tests."], "caution": "Some of these results are doubtful; see the notes after them.", "values": {"net_doping_per_cm3": [1e+18, 1e+19, 1e+20, 1e+21], "seebeck_coefficient_microvolt_per_K": {"300 K": [662, 465, 274, 117], "600 K": [770, 572, 375, 190], "900 K": [819, 620, 423, 229]}, "seebeck_coefficient_with_scattering_by_density_of_states_microvolt_per_K": {"300 K": [579, 382, 199, 74], "600 K": [695, 497, 302, 130], "900 K": [755, 557, 360, 175]}, "conductivity_over_relaxation_time_1e18_per_ohm_m_s": {"300 K": [0.018, 0.18, 1.8, 18], "600 K": [0.018, 0.18, 1.8, 18], "900 K": [0.017, 0.17, 1.7, 16]}, "fermi_level_below_the_valence_band_top_eV": {"300 K": [-0.13, -0.07, 0.0, 0.1], "600 K": [-0.32, -0.2, -0.08, 0.07], "900 K": [-0.54, -0.36, -0.18, 0.02]}, "conductivity_mass_in_electron_masses": {"300 K": [1.6, 1.6, 1.6, 1.6], "600 K": [1.6, 1.6, 1.6, 1.6], "900 K": [1.7, 1.7, 1.7, 1.7]}, "seebeck_mass_in_electron_masses": {"300 K": [3.7, 3.7, 3.8, 4.4], "600 K": [4.3, 4.3, 4.3, 4.4], "900 K": [4.1, 4.1, 4.1, 4.1]}, "highest_power_factor_over_relaxation_time_1e10_W_per_m_K2_s": {"300 K": 25, "600 K": 64, "900 K": 85}, "doping_at_that_power_factor_per_cm3": {"300 K": 1e+21, "600 K": 1e+21, "900 K": 1e+21}, "seebeck_coefficient_at_that_power_factor_microvolt_per_K": {"300 K": 117, "600 K": 190, "900 K": 229}, "gap_of_these_bands_eV": 3.74}, "structure": {"cell": {"a": 5.714}, "sites": [["Mg", "3c", 0, 0.5, 0.5], ["Cd", "1a", 0, 0, 0], ["S", "4e", 0.2567, 0.2567, 0.2567]], "relaxed_in": "r²SCAN", "starting_structure": "a calculated one, made by putting other elements into a structure from the Materials Project or the Crystallography Open Database and relaxing it with the learned potential PET-OMat"}, "ground_state": {"method": "r²SCAN", "program": "dft", "energy_above_hull_meV_per_atom": 24, "magnetic_order": "none"}, "notes_on_the_results": {"notes": ["The bands are r²SCAN's, corrected by a fit to HSE06's own levels at 49 k-points. Near the edges the fit misses a point that is left out of it by about 1 meV, on average.", "The bands have a gap of 3.74 eV, against a gap of 3.26 eV in r²SCAN with spin–orbit coupling.", "Within 0.3 eV of their top, the valence bands have maxima at Γ (one valley, shared by 2 bands), at Γ (one valley, 0.09 eV lower), at R (one valley, shared by 2 bands, 0.22 eV lower) and at R (one valley, 0.29 eV lower). Valleys with a barrier of under 15 meV between them count as one.", "The highest power factor is sought among the dopings of 10¹⁷ to 10²¹ per cm³ that give the coefficient the carriers' own sign, and leave the Fermi level within 0.5 eV of the gap. At 300, 600 and 900 K it is still rising at one of those limits."]}, "run_times": {"this_property": ["r²SCAN+SOC single point with band energies, 2 runs (8 atoms, 54 k-points): 14 s (bands at 4 k-points) and 16 s (bands at 19 k-points) on 4 vCPUs (AMD EPYC).", "r²SCAN+SOC single point with band energies, 2 runs (8 atoms, 54 k-points): 9 s (bands at 33 k-points) and 16 s (bands at 77 k-points) on 16 vCPUs (AMD EPYC).", "Gaussian-process model of a hybrid's correction to the bands, 3 runs: 1 to 2 s each on 4 vCPUs (AMD EPYC), summing to 5 s.", "HSE06+SOC single point with band energies, 2 runs (8 atoms, 3×3×3 k-mesh, light settings): 79 s (bands at 20 k-points) and 89 s (bands at 25 k-points) on 16 vCPUs (AMD EPYC).", "BoltzTraP2, band interpolation and Boltzmann transport (8 atoms, 24 bands, 101 irreducible k-points): 9 s on 4 vCPUs (AMD EPYC).", "BoltzTraP2, band interpolation and search for valleys (8 atoms, 24 bands, 101 irreducible k-points): 3 s on 4 vCPUs (AMD EPYC).", "Together these used 55 vCPU-minutes."]}}